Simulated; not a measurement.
{"formula": "Zn2Sn2As3P", "space_group": "C2", "property": "doping limits", "method": {"name": "r²SCAN+rVV10 supercells of the charged native defects, at one k-point, corrected for their size, and set against HSE06's band edges", "program": "VASP 6.6.1, with our DFT code for the band edges and the permittivity, and pydefect 0.10.1 for the correction", "known_error": "Where two crystals' limits differed by 0.75 eV or more, the one with the lower value had reached the higher measured carrier density in 26 of 26 p-type pairs, mostly against three oxides, and 36 of 47 n-type ones, and in wide gaps the limits can be too hopeful by 0.7 eV or more."}, "notes": ["The limits are from vacancies of Zn, Sn, As and P; interstitial Zn, Sn, As and P; the antisites P on Zn, P on Sn, As on Zn, As on Sn, Zn on P, Zn on As, Sn on Zn, Zn on Sn, Sn on P and Sn on As. Net charges are in brackets, with any spin. With its electrons paired, each is taken at its usual charges, or, if it has none, at growing charges of both signs, up to one that is too great for it, and beyond 4 only as far as its ions' full charges lead. Unpaired electrons are tried where one of those states has a level for them. A listed state needn't be the defect's stable one anywhere in the gap, and at a high charge may include carriers that the host traps beside it. The supercell has 48 atoms, and its images lie 10.8 Å apart. There, at one mean-value k-point, away from Γ, VASP relaxed 136 defect structures with PBEsol, and then, with r²SCAN+rVV10, each defect's best at each charge that it held. A relaxation stops, often at its first step in the second functional, once it is predicted to gain under 4 meV more in the first or 8 meV in the second, and that gain is counted. One that runs out of steps may have up to 50 meV left. The size correction (after Kumagai and Oba) uses a static permittivity of 14.5 to 15.1 by axis.", "A limit is the Fermi level at which the first of these native defects costs nothing, and says nothing of whether a dopant dissolves or is shallow."], "caution": "Some of these results are doubtful; see the notes after them.", "values": {"host_band_gap_eV": 0.97, "p_type_limit_above_valence_band_eV": -0.16, "n_type_limit_below_conduction_band_eV": -0.11, "growth_for_these_limits": "the best for each doping"}, "structure": {"cell": {"a": 12.968, "b": 5.792, "c": 5.775, "beta": 116.44}, "sites": [["Zn", "4c", 0.1206, 0, 0.8604], ["Sn", "4c", 0.1244, 0.4877, 0.3776], ["As", "2a", 0, 0.7662, 0], ["As", "4c", 0.2499, 0.7416, 0.7769], ["P", "2b", 0, 0.2252, 0.5]], "relaxed_in": "r²SCAN+rVV10", "starting_structure": "a calculated one from the Open Quantum Materials Database"}, "ground_state": {"method": "r²SCAN+rVV10", "program": "our DFT code", "energy_above_hull_meV_per_atom": 2, "magnetic_order": "none"}, "notes_on_the_results": {"notes": ["Aligned by the mean electrostatic potential, HSE06's valence-band top lies 0.19 eV below r²SCAN+rVV10's, and its conduction-band bottom 0.21 eV above r²SCAN+rVV10's, whose gap is 0.57 eV with the supercell's settings. These values leave out spin–orbit coupling, which narrows the ground state's gap by 0.07 eV. The chemical potentials are bounded by the crystal's competing phases, calculated in our DFT code with r²SCAN+rVV10 at 0 K. Any lower form of its own formula is ignored. These energies put the crystal 2 meV per atom above its competing phases of other formulas, which is within the functional's error, so it is taken as level with them, which narrows the chemical potentials' range or fixes them.", "p-type limit: −0.16 eV, counted from the valence-band top into the gap, and so inside the band. Only with the Fermi level there would Sn on Zn (2+) cost nothing. By HSE06's edges that is too near the edge to tell whether p-type doping is hindered. This is with chemical potentials, counted from the elements at 0 K, of −0.17 eV for Zn, −0.13 eV for Sn, −0.35 eV for As and −0.38 eV for P, in equilibrium with solid ZnSnAs₂ from the Materials Project, solid ZnSnP₂ from the Materials Project, solid ZnP₂ from the Materials Project and solid Zn₃P₂ from the Materials Project.", "In that growth, with the Fermi level at the valence-band top, the formation energies, in the order in which the donors would pin it, are 0.32 eV for Sn on Zn (2+), 1.11 eV for interstitial Zn (2+), 2.12 eV for As on Zn (3+), 2.16 eV for P on Zn (3+), 2.60 eV for Zn on P (3+), 1.74 eV for Zn on As (2+, spin 1/2), 2.64 eV for Zn on As (3+), 1.99 eV for As on Zn (2+, spin 1/2), 1.00 eV for As on Sn (+), 2.02 eV for Zn on P (2+, spin 1/2), 1.04 eV for P on Sn (+), 3.16 eV for interstitial As (3+), 3.32 eV for interstitial P (3+), 1.13 eV for the As vacancy (+), 2.27 eV for P on Zn (2+, spin 1/2), 1.25 eV for Zn on P (+), 2.64 eV for interstitial Sn (2+), 1.36 eV for Zn on As (+), 1.38 eV for Sn on Zn (+, spin 1/2), 2.90 eV for interstitial As (2+, spin 1/2), 2.96 eV for interstitial P (2+, spin 1/2), 1.58 eV for the P vacancy (+), 1.79 eV for interstitial Zn (+, spin 1/2), 2.19 eV for As on Zn (+), 2.57 eV for interstitial P (+), 2.65 eV for P on Zn (+), 2.71 eV for interstitial As (+) and 3.50 eV for interstitial Sn (+, spin 1/2). Where a defect costs more at a greater charge, by these energies it never takes that charge with the Fermi level in the gap. Sn on Zn (2+) has 1 P at 2.55 Å and 3 As at 2.62 Å, where Zn had 1 P at 2.36 Å and 3 As at 2.46 Å.", "n-type limit: −0.11 eV, counted from the conduction-band bottom into the gap, and so inside the band. Only with the Fermi level there would Zn on Sn (2−) cost nothing. By HSE06's edges that is too near the edge to tell whether n-type doping is hindered. This is with chemical potentials, counted from the elements at 0 K, of −0.76 eV for Zn, −0.13 eV for Sn, −0.05 eV for As and −0.09 eV for P, in equilibrium with solid ZnSnAs₂ from the Materials Project, solid ZnSnP₂ from the Materials Project, solid ZnP₂ from the Materials Project and solid SnAs from the Materials Project.", "In that growth, with the Fermi level at the conduction-band bottom, the formation energies, in the order in which the acceptors would pin it, are 0.22 eV for Zn on Sn (2−), 0.50 eV for the Zn vacancy (2−), 2.69 eV for the Sn vacancy (4−), 2.31 eV for the P vacancy (3−), 2.49 eV for the Sn vacancy (3−, spin 1/2), 2.60 eV for the As vacancy (3−), 1.97 eV for the P vacancy (2−, spin 1/2), 1.04 eV for Sn on As (−), 1.11 eV for Sn on P (−), 3.39 eV for Zn on As (3−), 3.40 eV for Zn on P (3−), 2.31 eV for Sn on As (2−, spin 1/2), 1.36 eV for the P vacancy (−), 1.41 eV for the As vacancy (−), 2.85 eV for Zn on As (2−, spin 1/2), 4.52 eV for interstitial As (3−), 5.20 eV for interstitial P (3−), 4.60 eV for interstitial P (2−, spin 1/2), 2.47 eV for Zn on P (−), 2.57 eV for Zn on As (−), 2.66 eV for interstitial P (−) and 2.91 eV for interstitial As (−). Where a defect costs more at a greater charge, by these energies it never takes that charge with the Fermi level in the gap. Zn on Sn (2−) has 1 P at 2.35 Å and 3 As at 2.45 Å, where Sn had 1 P at 2.54 Å and 3 As at 2.61 Å.", "The P vacancy (3+), the P vacancy (2+), the As vacancy (3+), the As vacancy (2+), interstitial Sn (4+), interstitial Sn (3+), Zn on P (5+), Zn on P (4+), Zn on As (5+) and Zn on As (4+) are left out, since each doesn't hold that charge here, and takes electrons from the valence band or from distant atoms. The P vacancy (4−), the As vacancy (2−), the As vacancy (4−), interstitial As (2−) and Zn on P (2−) are left out, since each doesn't hold that charge here, and gives electrons to the conduction band or to distant atoms. Whether a defect holds a charge was tested only in PBEsol or r²SCAN, so a state that is left out might be held with the Fermi level between r²SCAN's band edge and HSE06's. Both limits lie beyond r²SCAN's own band edges, so such a state could pin the Fermi level sooner. A hole or an electron in a wide orbital that is made of a band's own states is taken to move with that band's edge from r²SCAN to HSE06. The formation energies above include that change, which is 0.38 eV for the P vacancy (+), 0.38 eV for Zn on P (3+), 0.19 eV for Zn on P (2+, spin 1/2), 0.76 eV for Zn on As (3+), 0.19 eV for Zn on As (2+, spin 1/2) and 0.21 eV for Sn on As (2−, spin 1/2).", "The remaining notes are on the crystal's structure and ground state.", "At its size, the gap in r²SCAN+rVV10 is typically 20 to 40% too narrow, by our tests, and can be under half the real one."]}, "run_times": {"this_property": ["Our DFT code, r²SCAN single point, 2 runs (8 atoms): 11 s (48 k-points) and 22 s (200 k-points) on 4 vCPUs (AMD EPYC).", "Our DFT code, r²SCAN single point with band energies (8 atoms, 135 k-points, bands at 172 k-points): 15 s on 16 vCPUs (AMD EPYC).", "Our DFT code, r²SCAN single point with band energies, 2 runs (8 atoms): 12 s (5×5×5 k-mesh, bands at 4 k-points) and 19 s (135 k-points, bands at 5 k-points) on 4 vCPUs (AMD EPYC).", "Our DFT code, HSE06 single point with band energies (8 atoms, 75 k-points, bands at 3 k-points): 1.9 min on 16 vCPUs (AMD EPYC).", "Our DFT code, r²SCAN DFPT Γ-point phonons, permittivity and Born charges with their ground state (8 atoms, 200 k-points, further k-points of its own for the field's response): 3.7 min on 16 vCPUs (AMD EPYC).", "pydefect, finite-size charge corrections, 187 runs: 2 to 4 s each on 4 vCPUs, summing to 7.5 min.", "Its runs, timed or not, include those on the perfect crystal, and any on an element, but not those behind its hull of competing phases."]}}